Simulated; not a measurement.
{"formula": "C4H9Br2NO2", "space_group": "P2_12_12_1", "property": "Bader charges", "method": {"name": "r²SCAN+rVV10, with Bader's analysis of the density", "program": "our DFT code", "known_error": "In our tests on over 100 crystals, our DFT code's and VASP's mean charges of an element differed by 0.01 e in the median, and by about 0.3 e at most, in perchlorates, where our DFT code's match a calculation with all the electrons."}, "notes": ["Sites are numbered by element in the order of the structure's list, and are given only where an element's atoms differ by 0.05 e or more.", "A Bader charge is not an oxidation state: in a salt it's usually smaller, and in an alloy it also counts how the atoms share the space.", "Our own script averages the atoms' charges, and gives any maximum of the density on a bond between two like atoms of a non-metal or metalloid to those atoms.", "The remaining notes are on the crystal's structure and ground state.", "In a crystal of molecules, the gap in r²SCAN+rVV10 was typically 35 to 45% narrower than by G₀W₀ in our tests."], "structure": {"cell": {"a": 5.163, "b": 11.712, "c": 13.793}, "sites": [["C", "4a", -0.0039, 0.1505, 0.2001], ["C", "4a", 0.0878, 0.5293, 0.2799], ["C", "4a", 0.1511, 0.7967, 0.9282], ["C", "4a", 0.2113, 0.191, 0.2666], ["H", "4a", 0.0614, 0.6341, 0.4478], ["H", "4a", 0.0361, 0.3298, 0.5951], ["H", "4a", 0.1426, 0.704, 0.9359], ["H", "4a", 0.1061, 0.2523, 0.0823], ["H", "4a", 0.1736, 0.705, 0.2887], ["H", "4a", 0.157, 0.52, 0.2059], ["H", "4a", 0.2106, 0.8372, 0.9955], ["H", "4a", 0.2321, 0.5014, 0.3322], ["H", "4a", 0.2456, 0.875, 0.5827], ["O", "4a", 0.0891, 0.7673, 0.7369], ["O", "4a", 0.1517, 0.1734, 0.3584], ["N", "4a", 0.0817, 0.1661, 0.0987], ["Br", "4a", 0.0947, 0.4337, 0.0217], ["Br", "4a", 0.206, 0.9242, 0.2094]], "relaxed_in": "r²SCAN+rVV10", "starting_structure": "a measured one from the Crystallography Open Database"}, "values": {"mean_charges_e": {"C": 0.59, "H": 0.23, "O": -1.2, "N": -1.15, "Br": -0.44}, "charges_of_unlike_sites_e": {"C1": 0.32, "C2": -0.05, "C3": 0.4, "C4": 1.7, "H1": 0.48, "H2": 0.07, "H3": 0.06, "H4": 0.48, "H5": 0.15, "H6": 0.13, "H7": 0.08, "H8": 0.11, "H9": 0.48, "O1": -1.23, "O2": -1.16, "Br1": -0.73, "Br2": -0.15}, "mean_basin_volumes_Å3": {"C": 7.5, "H": 5.2, "O": 16.4, "N": 13.1, "Br": 39.7}}, "ground_state": {"method": "r²SCAN+rVV10", "program": "our DFT code", "energy_above_hull_meV_per_atom": 190, "magnetic_order": "none"}, "notes_on_the_results": {"notes": ["The basins leave out 3% of the cell, where the density is under 0.001 electrons per bohr³."]}, "run_times": {"this_property": ["Our DFT code, r²SCAN+rVV10 single point with Bader charges (72 atoms, 60 k-points): 86 s on 16 vCPUs (Intel Xeon)."]}}